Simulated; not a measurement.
{"title": "The residual resistivity of TaN (rock salt) with H on sites of N, 5.8 for each 100 of all its sites, which is 12% of its N sites", "composition, at.%": {"Ta": 50.0, "N": 44.2, "H": 5.8}, "the perfect crystal": "TaN (rock salt), Fm-3m (225)", "series": ["The residual resistivity of TaN (rock salt) with H on sites of N", "The residual resistivity of TaN (rock salt) with defects, about 6 for each 100 of all the crystal's sites", "The residual resistivity of nitrides with H on sites of N, about 6 for each 100 of all the crystal's sites"], "method": "The Kubo–Greenwood formula, summed by our own script on the levels and velocities of plane-wave PAW DFT in VASP 6.6.1, in r²SCAN, PBEsol and LDA, all on structures that PBEsol relaxed at 520 eV on 2×2×2 k-points. Each method has one self-consistent run on each cell, on 8 other inequivalent k-points, at 400 eV, with a Gaussian smearing of 0.1 eV and the PBE PAW datasets H, N and Ta. The runs have no spin, and no moments were tried. A periodic cell conducts perfectly by itself, so each one's conductivity, as a mean over directions, was summed with an added scattering rate η of 0.1 to 0.5 eV (a Lorentzian's half width), and fitted to 1/(ρ + aη) + cη. The result is the cells' mean ρ, and the extrapolation is our own. The atoms are at rest, so it leaves out phonons, as well as grain boundaries, surfaces, spin–orbit coupling and localisation beyond the cell.", "structures found by": "Three supercells of different shapes each had 104 Ta and 104 N sites. In each, 12 random N atoms were replaced by H. Each cell was shaken and relaxed on the learned potential PET-MAD, and PBEsol then relaxed its atoms and its cell. The disorder is frozen in, and wasn't annealed. We didn't calculate whether the crystal would hold so much, or would hold it in this form, so a real film may instead have other defects, clusters or a second phase.", "our tests": "We compared about 680 of our results with about 3 defects for each 100 sites, in PBEsol, with the dilute limit by another method and program, which they needn't match exactly. In hosts with ample carriers, about 530 defects with no spin gave a median of 0.99 times that limit, with four fifths between 0.78 and 1.22 times, and all between 0.3 and 2.5. Another 70 weak scatterers, whose limit is under 5 µΩ·cm, gave 0.8 to 2.3 times, and 34 that were run with spin 0.2 to 1.9. In semimetals and other hosts with few carriers, 46 gave 0.1 to 3.3 times. That leaves out the cases that we call unresolved and ten whose guests lay in another place, and no larger amount was compared. The functionals share these errors, so their spread is no bound on them.", "lab check": "This method narrowly passed its lab check on crystals. r²SCAN (or PBEsol, for three with moments) was off by a factor of 1.32 on average, where our limit for passing is 1.35, against the measured residual resistivities of 21 crystals with 2 to 26% of vacancies or solutes. It gave 0.6 to 1.3 times the measured value, but 3.5 times for one nitride whose perfect crystal is unstable. It put in the right order all ten pairs that differ only in amount, and whose measured values differ by over 20%. None had interstitials or exchanged atoms, and none was of NiAl, TiN, Ru, Mo, Rh or Ir.", "doubts": ["Some of these results are doubtful; see the notes after them."], "the methods' range, as % of their mean": 12, "each element's rough share of the states at the Fermi level within the atoms' spheres, in r²SCAN, %": {"Ta": 88, "N": 12, "H": 0}, "the first cell": {"vectors, Å": [[10.959, 6.545, -0.001], [-6.551, 8.688, -6.56], [-4.36, 6.504, 10.909]], "atoms, Å": [["H", -2.18, 13.05, -4.4], ["H", 2.18, 15.26, -2.2], ["H", 0.0, 13.03, 2.19], ["H", -2.14, 8.66, 4.41], ["H", 2.21, 8.72, 8.77], ["H", -4.26, 13.02, 2.21], ["H", -2.13, 13.02, 4.34], ["H", -2.16, 10.86, 6.51], ["H", 2.25, 13.04, 8.75], ["H", 8.75, 6.54, -0.12], ["H", 0.0, 2.15, -0.03], ["H", 6.61, 10.88, -2.15], ["N", -2.18, 4.37, 0.03], ["N", -4.37, 10.84, -4.35], ["N", 6.58, 6.58, 2.14], ["N", 8.69, 8.73, 2.2], ["N", 0.16, 4.34, 2.12], ["N", 2.36, 11.02, -2.17], ["N", 4.4, 13.04, -2.25], ["N", -4.54, 8.57, -2.27], ["N", -0.09, 6.39, 0.08], ["N", 2.33, 8.72, 0.03], ["N", 4.34, 10.9, 0.05], ["N", -4.37, 6.52, 0.06], ["N", 2.13, 6.51, 2.04], ["N", 4.37, 8.54, 2.05], ["N", 6.67, 10.96, 2.1], ["N", -2.3, 6.48, 2.13], ["N", -4.41, 13.02, -2.13], ["N", 4.47, 6.57, 4.42], ["N", 6.54, 8.69, 4.38], ["N", -2.22, 4.33, 4.43], ["N", -2.08, 10.88, -2.2], ["N", 0.02, 13.0, -2.13], ["N", -6.53, 10.91, -2.32], ["N", -2.08, 8.74, 0.12], ["N", -0.08, 10.81, -0.01], ["N", 2.23, 13.04, -0.02], ["N", 4.44, 15.23, 0.07], ["N", -4.44, 10.89, 0.02], ["N", 0.06, 8.74, 2.13], ["N", 2.23, 10.86, 2.1], ["N", 4.23, 12.93, 2.09], ["N", -4.35, 8.79, 2.13], ["N", 0.09, 6.55, 4.5], ["N", 2.13, 8.7, 4.46], ["N", 4.44, 10.97, 4.5], ["N", -4.35, 6.5, 4.41], ["N", -4.35, 15.24, -0.14], ["N", 4.46, 8.67, 6.48], ["N", 6.44, 10.94, 6.51], ["N", -2.04, 6.54, 6.53], ["N", -2.14, 13.03, -0.09], ["N", -0.02, 15.26, -0.01], ["N", 2.28, 17.4, 0.09], ["N", -6.58, 12.99, -0.06], ["N", -2.15, 10.81, 2.14], ["N", 2.23, 15.25, 2.04], ["N", -6.53, 10.85, 2.15], ["N", 0.1, 10.83, 4.36], ["N", 2.18, 13.02, 4.45], ["N", 4.57, 15.29, 4.45], ["N", -4.44, 10.84, 4.35], ["N", 0.04, 8.66, 6.52], ["N", 2.05, 10.87, 6.47], ["N", 4.49, 13.04, 6.51], ["N", -4.42, 8.68, 6.6], ["N", -6.56, 15.24, 2.32], ["N", 4.55, 10.88, 8.8], ["N", 6.53, 13.03, 8.7], ["N", -2.12, 15.26, 2.22], ["N", -0.04, 17.3, 2.12], ["N", -8.48, 13.02, 2.2], ["N", 0.07, 15.26, 4.39], ["N", 2.14, 17.31, 4.53], ["N", -6.44, 12.99, 4.31], ["N", 0.06, 13.06, 6.5], ["N", 2.14, 15.16, 6.45], ["N", -6.47, 10.89, 6.54], ["N", -2.07, 8.67, 8.7], ["N", 0.03, 10.87, 8.79], ["N", 4.47, 15.21, 8.71], ["N", -0.08, 4.35, -2.21], ["N", -6.58, 17.34, 4.35], ["N", 6.6, 4.38, 0.01], ["N", -4.36, 15.24, 4.35], ["N", -2.13, 17.34, 4.38], ["N", 0.12, 19.67, 4.3], ["N", -8.78, 15.14, 4.31], ["N", -4.41, 12.99, 6.55], ["N", -2.13, 15.17, 6.52], ["N", 0.04, 17.44, 6.5], ["N", -4.51, 6.46, -4.36], ["N", 2.33, 6.59, -2.28], ["N", 4.27, 8.68, -2.19], ["N", -2.11, 6.52, -2.27], ["N", 2.21, 4.37, -0.09], ["N", 4.35, 6.55, -0.01], ["N", 6.71, 8.71, 0.06], ["N", -2.09, 8.84, -4.24], ["N", 0.03, 10.86, -4.43], ["N", 2.01, 13.04, -4.38], ["N", -6.47, 8.7, -4.35], ["N", -0.17, 8.65, -2.23], ["Ta", 6.59, 8.67, -2.17], ["Ta", -0.05, 0.1, -0.01], ["Ta", 2.06, 2.15, 0.01], ["Ta", 4.38, 4.35, 0.14], ["Ta", 6.61, 6.53, -0.06], ["Ta", 8.88, 8.7, -0.02], ["Ta", 0.05, 8.64, -4.37], ["Ta", 2.21, 10.86, -4.27], ["Ta", 4.24, 13.09, -4.45], ["Ta", -2.31, 4.34, -2.19], ["Ta", 0.1, 6.52, -2.12], ["Ta", 2.08, 8.79, -2.2], ["Ta", 4.55, 10.85, -2.18], ["Ta", 0.02, 4.17, -0.02], ["Ta", 2.06, 6.6, -0.11], ["Ta", 4.53, 8.75, -0.1], ["Ta", 6.57, 10.87, -0.12], ["Ta", -0.04, 2.16, 2.02], ["Ta", 2.34, 4.34, 2.16], ["Ta", 4.35, 6.38, 2.19], ["Ta", 6.47, 8.78, 2.23], ["Ta", -4.24, 8.65, -4.4], ["Ta", -2.16, 11.04, -4.38], ["Ta", -0.17, 13.07, -4.36], ["Ta", 2.25, 15.25, -4.32], ["Ta", -4.36, 6.36, -2.18], ["Ta", -2.34, 8.71, -2.08], ["Ta", 0.14, 10.8, -2.19], ["Ta", 2.22, 13.21, -2.25], ["Ta", 4.27, 15.25, -2.15], ["Ta", -2.23, 6.6, -0.12], ["Ta", 0.1, 8.59, -0.08], ["Ta", 2.12, 10.86, -0.1], ["Ta", 4.43, 13.09, -0.05], ["Ta", -2.06, 4.35, 2.23], ["Ta", -0.07, 6.49, 2.27], ["Ta", 2.25, 8.68, 2.25], ["Ta", 4.43, 10.76, 2.27], ["Ta", -0.07, 4.42, 4.26], ["Ta", 2.28, 6.54, 4.21], ["Ta", 4.34, 8.77, 4.25], ["Ta", 6.57, 10.86, 4.32], ["Ta", -4.31, 10.79, -2.16], ["Ta", -2.2, 13.06, -2.33], ["Ta", 0.14, 15.21, -2.22], ["Ta", 2.21, 17.32, -2.16], ["Ta", -4.28, 8.71, -0.11], ["Ta", -2.29, 10.86, -0.04], ["Ta", 0.04, 13.04, 0.11], ["Ta", 2.19, 15.21, -0.16], ["Ta", -4.53, 6.6, 2.26], ["Ta", -2.15, 8.64, 2.32], ["Ta", 0.02, 10.99, 2.18], ["Ta", 2.04, 13.06, 2.21], ["Ta", 4.42, 15.14, 2.29], ["Ta", -2.14, 6.6, 4.37], ["Ta", -0.1, 8.67, 4.35], ["Ta", 2.31, 10.87, 4.28], ["Ta", 4.4, 13.14, 4.26], ["Ta", -2.29, 4.35, 6.64], ["Ta", 0.11, 6.47, 6.69], ["Ta", 2.23, 8.73, 6.66], ["Ta", 4.24, 10.84, 6.67], ["Ta", -6.57, 10.8, -0.12], ["Ta", -4.32, 13.07, 0.11], ["Ta", -2.24, 15.19, 0.07], ["Ta", 0.14, 17.49, -0.02], ["Ta", -4.32, 11.02, 2.19], ["Ta", -2.12, 13.03, 2.14], ["Ta", 0.04, 15.1, 2.2], ["Ta", 2.2, 17.43, 2.31], ["Ta", -4.19, 8.68, 4.36], ["Ta", -2.16, 10.83, 4.32], ["Ta", -0.03, 13.01, 4.31], ["Ta", 2.32, 15.16, 4.25], ["Ta", -4.23, 6.52, 6.54], ["Ta", -2.17, 8.74, 6.49], ["Ta", -0.13, 10.86, 6.53], ["Ta", 2.26, 13.01, 6.68], ["Ta", 4.28, 15.22, 6.56], ["Ta", -2.23, 6.46, 8.69], ["Ta", 0.19, 8.7, 8.71], ["Ta", 2.23, 10.86, 8.71], ["Ta", 4.35, 13.03, 8.76], ["Ta", -6.31, 13.09, 2.15], ["Ta", -4.31, 15.29, 2.17], ["Ta", -2.26, 17.42, 2.14], ["Ta", 0.2, 19.53, 2.13], ["Ta", -6.68, 10.87, 4.36], ["Ta", -4.25, 13.03, 4.32], ["Ta", -2.16, 15.03, 4.35], ["Ta", 0.06, 17.49, 4.28], ["Ta", -4.21, 10.85, 6.51], ["Ta", -2.15, 12.96, 6.45], ["Ta", 0.04, 15.27, 6.61], ["Ta", 2.25, 17.33, 6.71], ["Ta", -4.3, 8.69, 8.85], ["Ta", -2.19, 10.87, 8.55], ["Ta", 0.2, 13.02, 8.7], ["Ta", -8.66, 12.94, 4.35], ["Ta", -6.58, 15.13, 4.5], ["Ta", -4.31, 17.42, 4.24], ["Ta", -2.1, 19.6, 4.4], ["Ta", -6.64, 13.14, 6.47]]}, "notes_on_the_results": {"doubts": ["The perfect crystal should give zero, but gives 15 µΩ·cm in r²SCAN, 14 µΩ·cm in PBEsol and 13 µΩ·cm in LDA, as the fit can take low transitions between a crystal's own bands for scattering, and a distorted host may truly scatter. This value may be too high by about as much.", "Even with no defects, the shaken crystal's atoms ended 0.14 Å (rms) from the sites that another functional gave, so the host is unstable, or its structure depends on the functional. Its own distortion is in these values and in the perfect crystal's.", "In a test in PBEsol, a small cell of this perfect crystal distorted by itself, so part of the value may come from the host's own distortion. "]}, "run_times": ["relaxations with the learned potential PET-MAD, and not DFT, 4 runs (208 atoms): 54 to 127 s each on 4 vCPUs (AMD EPYC, Intel Xeon).", "PBEsol relaxation, in VASP, 7 runs (208 atoms): 1,986 to 4,159 s each on 32 vCPUs (AMD EPYC, Intel Xeon).", "r²SCAN single point with optical matrix elements, in VASP, 6 runs (208 atoms): 1,016 to 1,878 s each on 32 vCPUs (AMD EPYC, Intel Xeon).", "PBEsol single point with optical matrix elements, in VASP, 6 runs (208 atoms): 677 to 1,658 s each on 32 vCPUs (AMD EPYC, Intel Xeon).", "LDA single point with optical matrix elements, in VASP, 6 runs (208 atoms): 778 to 1,375 s each on 32 vCPUs (AMD EPYC, Intel Xeon)."]}